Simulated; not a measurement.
{"reaction": "W(OtBu)6 → W(OH)(OtBu)5 + Me2C=CH2", "what": "Loss of an alkene from OtBu in hexakis(tert-butoxo)tungsten, in the gas", "ligands": {"OtBu": "tert-butoxo", "OH": "hydroxo"}, "about": "Each species is calculated as one uncharged molecule in vacuum, in its lowest form found, whatever its form in a real solid, liquid or vapour. Molecules are chosen to fill series, and some have never been made.", "series": ["Loss of an alkene from X in WX6, in the gas"], "method": {"program": "The DFT code, in Gaussian basis sets, with all electrons and scalar relativity (X2C).", "structures": "Shapes, conformers and spins were searched with the learned potential OrbMol-v2. The lowest few of each spin were then relaxed in PBE0-D3(BJ), which also gave the harmonic vibrations. That used x2c-TZVPPall on C and H, and the energies' basis on other atoms.", "energies": "Single points on those structures, each with a search for lower electronic states, in x2c-TZVPPall (quadruple zeta from K on) with added diffuse functions, and with no counterpoise correction. Open shells are unrestricted, and so is a singlet where that lowers it. Each species has the spin that is lowest in ωB97M-V, which is the main method. ωB97M(2) is a double hybrid.", "thermal_terms": "An ideal gas at 1 bar, of rigid rotors with PBE0-D3(BJ)'s unscaled harmonic vibrations. The entropy of modes under about 100 cm⁻¹ is damped by Grimme's formula. Only one conformer counts, so entropies and free energies of floppy molecules are rough. All the methods share these terms, and the spin–orbit shift.", "charges_and_bond_orders": "Intrinsic charges and spin populations come from the DFT code's own form of intrinsic atomic orbitals, and bond orders are Wiberg–Mayer indices in similar orbitals.", "spin_orbit_coupling": "Its shift is that of self-consistent two-component PBE0, in a triple-zeta basis with spin–orbit core potentials on heavy atoms. A light degenerate radical has its first-order lowering instead, and a free F, Cl or Br atom has its hydride's shift plus that lowering (an atom's from the DFT code's built-in PBE atom)."}, "check_against_measurements": "This kind of step is unchecked, as the check had no such case. On 16 measured enthalpies of reductive elimination (of H2, CH4, SiH4 or a halogen, mostly from groups 13 and 14), ωB97M-V is off by a mean of 11 kJ/mol (3.7%), and passes the marks that were set beforehand.", "check_of_the_search": "Of 139 random reactions that were searched again, with 2.5 times the effort and other random starts, 0 of 263 species and 2 of 32 saddles came out over 4 kJ/mol lower. The largest fall in a barrier was 41 kJ/mol (13%). The reaction enthalpies moved by a mean of 0.1 kJ/mol (0.04%). That leaves out 1 whose repeat hadn't ended.", "products_less_reactants": {"enthalpy_at_298_K_kJ_per_mol": {"ωB97M-V": 61.2, "PBE0-D3(BJ)": 62.2, "r²SCAN-D4": 55.8, "ωB97M(2)": 61.0}, "agreement": "The 4 values agree on its sign. They span 6 kJ/mol, or 10% of ωB97M-V's.", "its_parts_kJ_per_mol": {"ωB97M-V electronic energy": 70.2, "spin–orbit shift": 0.0, "PBE0-D3(BJ) zero-point energy": -11.4, "heating to 298 K": 2.4}, "PBE0-D3(BJ)_entropy_at_298_K_J_per_mol_K": 204, "ωB97M-V_Gibbs_energy_at_1_bar_kJ_per_mol": {"298 K": 0, "500 K": -41, "700 K": -83}, "D3(BJ)_dispersion's_part_of_PBE0's_value_kJ_per_mol": 39.9}, "barrier": {"path": "One step, in the reactant's spin, in which a hydrogen moves from the alkyl group's second carbon to the ligand's donor atom, whose bond to that group breaks. No other mechanism was searched, and one may be faster.", "search": "It's the lowest found in 48 tries with the learned potential OrbMol-v2, refined in ωB97M-V. Only the potential's own saddle, which lies close by, was followed downhill to both sides.", "check_against_measurements": "This kind of step is unchecked, as the check had no such case. A check on 9 measured activation energies (of β-hydride elimination from alkyls of B, Al and Ga, and of the decay of SiH4, Si2H6 and GeH4) missed its marks, as only 5 gave a saddle in PBE0. With ωB97M-V added for such saddles, 9 of the same cases give one, and ωB97M-V is off by a mean of 10 kJ/mol (6.3%), and most on Si2H6, whose saddle lies under its products. Its changes between like molecules are 83% off, and too few are clear for a verdict.", "notes": ["PBE0-D3(BJ) gave no saddle here that could be followed down to both sides, so for this barrier the structures and vibrations of the saddle and the reactants are ωB97M-V's."], "from_the_separate_reactants_to_the_saddle_without_tunnelling": {"enthalpy_at_298_K_kJ_per_mol": {"ωB97M-V": 195.5, "PBE0-D3(BJ)": 189.8, "r²SCAN-D4": 178.6, "ωB97M(2)": 193.1}, "agreement": "The 4 values agree on its sign. They span 17 kJ/mol, or 9% of ωB97M-V's.", "its_parts_kJ_per_mol": {"ωB97M-V electronic energy": 214.3, "spin–orbit shift": -0.3, "ωB97M-V zero-point energy": -18.9, "heating to 298 K": 0.4}, "ωB97M-V_entropy_at_298_K_J_per_mol_K": 7, "ωB97M-V_Gibbs_energy_at_1_bar_kJ_per_mol": {"298 K": 193, "500 K": 193, "700 K": 194}, "D3(BJ)_dispersion's_part_of_PBE0's_value_kJ_per_mol": -2.5}, "saddle_in_ωB97M-V_with_PBE0's_charges_and_orders": {"imaginary_wavenumber_cm⁻¹": 511, "breaking": [{"bond": "C–H", "length_Å": 1.178, "order": 0.62}, {"bond": "O–C", "length_Å": 2.695, "order": 0.04}], "forming": [{"bond": "O–H", "length_Å": 1.643, "order": 0.14}], "moving_hydrogen's_intrinsic_charge_e": 0.31, "centre's_intrinsic_charge_e": 1.98, "atoms_Å": "W 0.000 0.000 0.000; C 1.621 -1.883 -3.030; C 1.423 -0.379 -2.870; C 0.961 0.219 -4.197; C 2.738 0.265 -2.437; O 0.421 -0.141 -1.899; H 0.705 -2.354 -3.385; H 1.892 -2.317 -2.071; H 2.415 -2.088 -3.751; H 0.815 1.296 -4.107; H 0.018 -0.234 -4.509; H 1.703 0.036 -4.976; H 2.618 1.341 -2.317; H 3.061 -0.148 -1.482; H 3.508 0.077 -3.188; C 3.073 2.958 0.226; C 2.095 2.078 0.999; C 1.151 2.947 1.828; C 2.858 1.115 1.902; O 1.369 1.333 0.033; H 2.531 3.611 -0.458; H 3.753 2.338 -0.358; H 3.661 3.575 0.907; H 0.588 3.624 1.186; H 0.454 2.311 2.369; H 1.723 3.543 2.542; H 3.477 1.666 2.612; H 3.502 0.475 1.299; H 2.160 0.485 2.452; C -1.878 1.547 3.968; C -2.609 0.754 2.962; C -3.254 1.449 1.865; C -2.542 -0.657 3.007; O -0.273 0.216 1.731; H -1.481 2.463 3.536; H -2.617 1.830 4.727; H -1.090 0.971 4.446; H -2.480 1.451 1.048; H -4.115 0.923 1.462; H -3.465 2.491 2.092; H -1.540 -0.595 2.390; H -2.258 -1.099 3.956; H -3.263 -1.210 2.417; C -2.045 -2.161 -2.239; C -2.476 -1.931 -0.796; C -3.736 -1.067 -0.742; C -2.756 -3.272 -0.120; O -1.452 -1.285 -0.069; H -1.138 -2.763 -2.259; H -1.832 -1.216 -2.733; H -2.827 -2.687 -2.789; H -3.496 -0.045 -1.023; H -4.149 -1.064 0.269; H -4.502 -1.455 -1.414; H -1.889 -3.927 -0.179; H -2.997 -3.121 0.934; H -3.600 -3.774 -0.597; C 0.591 -2.618 2.273; C 1.487 -2.582 1.039; C 2.954 -2.575 1.458; C 1.204 -3.799 0.161; O 1.263 -1.419 0.257; H 0.819 -3.508 2.863; H 0.752 -1.735 2.890; H -0.458 -2.654 1.976; H 3.155 -1.750 2.140; H 3.215 -3.511 1.956; H 3.588 -2.461 0.578; H 1.946 -3.885 -0.633; H 1.228 -4.716 0.752; H 0.221 -3.699 -0.297; C -2.093 1.727 -2.746; C -1.547 2.374 -1.475; C -2.576 3.357 -0.920; C -0.256 3.122 -1.793; O -1.339 1.382 -0.473; H -3.070 1.278 -2.567; H -1.407 0.958 -3.089; H -2.205 2.476 -3.532; H -2.203 3.816 -0.002; H -2.778 4.150 -1.642; H -3.516 2.846 -0.705; H -0.444 3.860 -2.575; H 0.114 3.642 -0.911; H 0.515 2.433 -2.127"}}, "repeat_with_ωB97M-V's_structures": {"reaction": {"enthalpy_at_298_K_kJ_per_mol": {"ωB97M-V": 62.5, "PBE0-D3(BJ)": 60.7, "r²SCAN-D4": 56.0, "ωB97M(2)": 62.2}, "change_from_the_first_kJ_per_mol": {"ωB97M-V electronic energy": 2.3, "zero-point energy": -1.7}}}, "rates": {"method": "Transition-state theory for this one path, with no tunnelling or recrossing. It's capped where the step or its reverse would outrun the collisions of hard spheres 5 Å across. It's the forward rate alone, in the high-pressure limit, so a small molecule at a reactor's pressure can be far slower, and a surface far faster. The rates aren't checked against measurements, and an error of 10 kJ/mol changes one 8-fold at 300 °C. The methods share their entropies, whose error can be tenfold too, and isn't in the spread.", "200 °C": {"log10_of_the_rate_per_s": {"ωB97M-V": -8.3, "PBE0-D3(BJ)": -7.7, "r²SCAN-D4": -6.5, "ωB97M(2)": -8.1}, "spread_across_methods_in_powers_of_ten": 1.9, "in_ωB97M-V": {"set_by": "the saddle", "ΔH_kJ_per_mol": 195, "log10_of_the_prefactor_of_exp(−ΔH/RT)_per_s": 13.2}}, "300 °C": {"log10_of_the_rate_per_s": {"ωB97M-V": -4.5, "PBE0-D3(BJ)": -4.0, "r²SCAN-D4": -3.0, "ωB97M(2)": -4.3}, "spread_across_methods_in_powers_of_ten": 1.5, "in_ωB97M-V": {"set_by": "the saddle", "ΔH_kJ_per_mol": 195, "log10_of_the_prefactor_of_exp(−ΔH/RT)_per_s": 13.2}}, "400 °C": {"log10_of_the_rate_per_s": {"ωB97M-V": -1.9, "PBE0-D3(BJ)": -1.4, "r²SCAN-D4": -0.6, "ωB97M(2)": -1.7}, "spread_across_methods_in_powers_of_ten": 1.3, "in_ωB97M-V": {"set_by": "the saddle", "ΔH_kJ_per_mol": 195, "log10_of_the_prefactor_of_exp(−ΔH/RT)_per_s": 13.3}}}, "species": [{"species": "W(OtBu)6", "name": "hexakis(tert-butoxo)tungsten", "formula": "C24H54O6W", "spin": "singlet", "starts_relaxed": {"by the learned potential": 56, "by DFT, until clearly higher": 1}, "in_PBE0-D3(BJ)": {"bonds_to_the_centre": [{"ligand": "OtBu", "count": 6, "distances_Å": {"W–O": 1.9}, "bond_order": 0.86, "relaxed_force_constant_N_per_m": 291, "ligand's_intrinsic_charge_e": -0.34}], "angles_degrees": {"O–W–O": [88, 89, 90, 91, 92, 177, 178]}, "centre's_charge_e": {"intrinsic": 2.0, "Bader": 3.28}, "dipole_moment_D": 0.39, "highest_filled_level_eV": -6.9, "orbital_gap_eV": 5.6, "zero_point_energy_kJ_per_mol": 1985.8, "entropy_at_298_K_J_per_mol_K": 988, "strongest_harmonic_infrared_bands_[cm⁻¹,km/mol]": [[536, 403], [996, 2089], [1210, 1038], [1263, 194], [3139, 412]], "atoms_Å": "W 0.000 0.000 0.000; C 1.638 -2.180 -2.756; C 1.666 -0.662 -2.653; C 1.381 -0.045 -4.015; C 3.010 -0.179 -2.125; O 0.640 -0.241 -1.772; H 0.708 -2.514 -3.216; H 1.713 -2.624 -1.765; H 2.471 -2.537 -3.365; H 1.394 1.044 -3.954; H 0.402 -0.362 -4.376; H 2.134 -0.358 -4.741; H 3.013 0.908 -2.046; H 3.200 -0.593 -1.135; H 3.812 -0.485 -2.799; C 3.121 2.869 0.290; C 2.036 2.205 1.125; C 1.094 3.254 1.704; C 2.659 1.384 2.245; O 1.314 1.338 0.272; H 2.678 3.400 -0.553; H 3.813 2.120 -0.097; H 3.684 3.583 0.894; H 0.721 3.919 0.925; H 0.243 2.768 2.177; H 1.614 3.859 2.448; H 3.267 2.019 2.891; H 3.293 0.602 1.826; H 1.880 0.914 2.845; C -0.884 0.792 4.081; C -1.585 0.370 2.796; C -2.634 1.399 2.400; C -2.225 -0.998 2.985; O -0.615 0.299 1.770; H -0.431 1.778 3.973; H -1.597 0.831 4.906; H -0.099 0.079 4.338; H -3.113 1.114 1.465; H -3.396 1.485 3.177; H -2.171 2.377 2.257; H -2.664 -1.343 2.053; H -1.484 -1.732 3.304; H -3.006 -0.947 3.746; C -2.188 -1.990 -2.367; C -2.482 -1.860 -0.879; C -3.678 -0.946 -0.647; C -2.752 -3.237 -0.289; O -1.345 -1.322 -0.229; H -1.351 -2.669 -2.524; H -1.931 -1.023 -2.795; H -3.060 -2.388 -2.891; H -3.439 0.072 -0.947; H -3.959 -0.935 0.407; H -4.537 -1.294 -1.223; H -1.907 -3.902 -0.469; H -2.918 -3.172 0.787; H -3.641 -3.677 -0.747; C 0.687 -3.618 1.029; C 1.636 -2.466 1.323; C 1.635 -2.154 2.813; C 3.050 -2.801 0.870; O 1.206 -1.322 0.615; H 1.022 -4.524 1.538; H -0.320 -3.374 1.367; H 0.645 -3.817 -0.043; H 0.648 -1.823 3.129; H 1.905 -3.045 3.384; H 2.352 -1.366 3.041; H 3.710 -1.948 1.036; H 3.438 -3.652 1.434; H 3.074 -3.055 -0.190; C -2.021 1.776 -2.893; C -1.460 2.359 -1.603; C -2.482 3.271 -0.941; C -0.183 3.129 -1.911; O -1.200 1.299 -0.698; H -2.948 1.233 -2.706; H -1.298 1.094 -3.339; H -2.231 2.575 -3.607; H -2.080 3.672 -0.009; H -2.736 4.105 -1.598; H -3.394 2.719 -0.712; H -0.389 3.903 -2.653; H 0.209 3.604 -1.015; H 0.580 2.457 -2.302"}}, {"species": "W(OH)(OtBu)5", "name": "pentakis(tert-butoxo)(hydroxo)tungsten", "formula": "C20H46O6W", "spin": "singlet", "starts_relaxed": {"by the learned potential": 56, "by DFT, until clearly higher": 2}, "in_PBE0-D3(BJ)": {"bonds_to_the_centre": [{"ligand": "OH", "count": 1, "distances_Å": {"W–O": 1.961}, "bond_order": 0.76, "relaxed_force_constant_N_per_m": 262, "ligand's_intrinsic_charge_e": -0.44}, {"ligand": "OtBu", "count": 2, "distances_Å": {"W–O": 1.9}, "bond_order": 0.86, "relaxed_force_constant_N_per_m": 285, "ligand's_intrinsic_charge_e": -0.34}, {"ligand": "OtBu", "count": 2, "distances_Å": {"W–O": 1.887}, "bond_order": 0.88, "relaxed_force_constant_N_per_m": 321, "ligand's_intrinsic_charge_e": -0.32}, {"ligand": "OtBu", "count": 1, "distances_Å": {"W–O": 1.868}, "bond_order": 0.93, "relaxed_force_constant_N_per_m": 369, "ligand's_intrinsic_charge_e": -0.28}], "angles_degrees": {"O–W–O": [86, 87, 89, 90, 91, 92, 93, 94, 173, 177, 178]}, "centre's_charge_e": {"intrinsic": 2.01, "Bader": 3.27}, "dipole_moment_D": 0.55, "highest_filled_level_eV": -7.05, "orbital_gap_eV": 5.71, "zero_point_energy_kJ_per_mol": 1691.1, "entropy_at_298_K_J_per_mol_K": 902, "strongest_harmonic_infrared_bands_[cm⁻¹,km/mol]": [[545, 280], [999, 752], [1008, 764], [1031, 331], [1211, 951]], "atoms_Å": "W 0.000 0.000 0.000; O -1.146 -0.529 1.501; H -1.800 0.105 1.797; C 0.705 2.438 2.740; C 1.563 1.199 2.526; C 1.280 0.172 3.614; C 3.038 1.574 2.525; O 1.270 0.647 1.255; H 0.852 3.150 1.928; H 0.969 2.919 3.684; H -0.351 2.171 2.769; H 1.948 -0.685 3.521; H 0.252 -0.181 3.539; H 1.435 0.617 4.598; H 3.652 0.695 2.321; H 3.244 2.322 1.758; H 3.332 1.983 3.493; C -3.255 1.854 0.250; C -1.985 2.482 -0.311; C -2.056 2.577 -1.829; C -1.762 3.860 0.294; O -0.876 1.678 0.042; H -3.369 0.836 -0.121; H -3.221 1.833 1.342; H -4.131 2.435 -0.043; H -2.151 1.585 -2.265; H -1.149 3.040 -2.219; H -2.911 3.184 -2.134; H -2.579 4.532 0.027; H -1.704 3.797 1.381; H -0.828 4.285 -0.076; C -3.119 -1.054 -2.684; C -1.950 -1.649 -1.913; C -0.965 -2.299 -2.875; C -2.452 -2.641 -0.876; O -1.280 -0.588 -1.256; H -3.665 -1.840 -3.210; H -2.764 -0.332 -3.421; H -3.811 -0.550 -2.008; H -0.613 -1.564 -3.601; H -0.104 -2.683 -2.332; H -1.441 -3.122 -3.412; H -2.978 -3.464 -1.364; H -1.621 -3.044 -0.300; H -3.135 -2.151 -0.181; C 3.525 0.703 -1.435; C 2.214 1.324 -1.895; C 2.099 1.288 -3.411; C 2.082 2.750 -1.380; O 1.156 0.543 -1.380; H 3.604 -0.321 -1.804; H 3.569 0.684 -0.347; H 4.375 1.275 -1.814; H 2.163 0.259 -3.769; H 2.898 1.870 -3.873; H 1.139 1.702 -3.725; H 2.900 3.366 -1.758; H 1.138 3.187 -1.707; H 2.104 2.762 -0.291; C 2.795 -2.406 0.998; C 1.370 -2.833 0.677; C 1.380 -3.965 -0.338; C 0.621 -3.249 1.934; O 0.702 -1.729 0.092; H 3.321 -2.130 0.083; H 2.793 -1.544 1.662; H 3.335 -3.223 1.479; H 1.872 -3.646 -1.259; H 0.364 -4.281 -0.577; H 1.921 -4.824 0.062; H 1.116 -4.106 2.395; H 0.586 -2.430 2.650; H -0.406 -3.525 1.693"}}, {"species": "Me2C=CH2", "name": "isobutene", "formula": "C4H8", "smiles": "C=C(C)C", "spin": "singlet"}], "run_times": ["search over shapes, conformers and spins, with the learned potential OrbMol-v2, 3 runs (12 to 85 atoms): 18 to 3,334 s each on 4 vCPUs (AMD EPYC, Intel Xeon).", "PBE0-D3(BJ) relaxations and vibrations, in the DFT code, 2 runs (73 to 85 atoms): 127 to 152 s each on one H200.", "single points in four functionals, with PBE0's charges and bond orders, in the DFT code, 4 runs (73 to 85 atoms): 56 to 85 s each on one H200.", "PBE0-D3(BJ) relaxations and vibrations, in the DFT code (12 atoms): 16 s on 4 vCPUs (AMD EPYC).", "single points in four functionals, with PBE0's charges and bond orders, in the DFT code, 2 runs (12 atoms): 40 to 53 s each on 4 vCPUs (AMD EPYC).", "PBE0 single points without and with spin–orbit coupling, in the DFT code, 4 runs (73 to 85 atoms): 87 to 119 s each on 32 vCPUs (AMD EPYC).", "PBE0 single points without and with spin–orbit coupling, in the DFT code (12 atoms): 4 s on 4 vCPUs (AMD EPYC).", "search for the saddle point, with the learned potential OrbMol-v2 (85 atoms): 10,671 s on 4 vCPUs (AMD EPYC).", "PBE0-D3(BJ) saddle search and vibrations, in the DFT code (85 atoms): 337 s on one H200.", "ωB97M-V saddle search, relaxations and vibrations, in the DFT code (85 atoms): 319 s on one H200.", "ωB97M-V relaxation and vibrations, in the DFT code, with no result as it passed its time limit: 28,804 s on 32 vCPUs (Intel Xeon).", "ωB97M-V relaxation and vibrations, in the DFT code (85 atoms): 2,143 s on 60 vCPUs (Intel Xeon).", "single points in four functionals, with PBE0's charges and bond orders, in the DFT code, 2 runs (73 to 85 atoms): 61 to 79 s each on one H100.", "ωB97M-V relaxation and vibrations, in the DFT code (73 atoms): 1,681 s on 32 vCPUs (AMD EPYC).", "ωB97M-V relaxation and vibrations, in the DFT code (12 atoms): 58 s on 8 vCPUs (AMD EPYC)."]}